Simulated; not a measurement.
{"formula": "KNiF3", "space_group": "Pm-3m", "property": "magnetic ordering temperature, exchange couplings and magnons", "method": {"name": "r²SCAN+U (U = 2.4 eV on Ni) fit to collinear orders' energies, with a classical Monte Carlo", "program": "The DFT code and UppASD 6.0.2", "known_error": "On oxides and fluorides with a U it was mostly too low, and came within a quarter of the measured ordering temperature for 7 of 9 in our first test but only 1 of 11 in a second, where it gave 0.1 to 2 times the measured one, and it was far too high for a ferromagnetic iodide."}, "notes": ["The couplings are from the energies of collinear orders, with the relaxed crystal held. 14 runs were made, in cells of up to 20 atoms. The k-meshes have 32 to 72 points.", "The magnons are from linear spin-wave theory without anisotropy.", "The Curie–Weiss temperature is much rougher than an ordering temperature, and can have the wrong sign where couplings compete.", "A coupling's neighbours are the number of such pairs that an atom of its first site has, on average.", "With the same couplings, quantum spins S would have mean-field and Curie–Weiss temperatures (S + 1)/S times as large as these classical ones.", "With a U the couplings and magnons may still be too strong. Classical spins order too low, which can hide that in the temperature.", "The remaining notes are on the crystal's structure and ground state.", "In our tests on five chlorides and bromides, the gap in r²SCAN with a U was up to 1.5 eV too narrow. We have tested no fluoride, whose gap may be several eV too narrow.", "r²SCAN+U can choose the wrong magnetic order, or give one to a crystal that really has none."], "caution": "The crystal's structure or ground state is in some doubt; see the notes after the results.", "structure": {"cell": {"a": 4.016}, "sites": [["K", "1a", 0, 0, 0], ["Ni", "1b", 0.5, 0.5, 0.5], ["F", "3c", 0, 0.5, 0.5]], "relaxed_in": "r²SCAN+U (U = 2.4 eV on Ni)", "starting_structure": "a measured one from the Crystallography Open Database"}, "values": {"neel_temperature_K": 192, "mean_field_temperature_K": 270, "curie_weiss_temperature_K": -290, "model_keeps_the_order": true, "magnon_bandwidth_meV": 69, "fastest_magnon_speed_km_per_s": 24, "mean_spins_with_what_they_induce_μB": {"Ni": 2.0}, "chief_couplings": [{"pair": "Ni–Ni", "distance_Å": 4.02, "neighbours": 6, "spins": "opposed", "J_meV": -12.1}, {"pair": "Ni–Ni", "distance_Å": 5.68, "neighbours": 12, "spins": "parallel", "J_meV": -0.18}, {"pair": "Ni–Ni", "distance_Å": 8.03, "neighbours": 6, "spins": "parallel", "J_meV": -0.07}]}, "measured": ["The measured magnetic order is antiferromagnetic, in a G-type pattern (quoted by Kholid et al., Nature Communications, 2023).", "The measured Néel temperature is 245 K, by SQUID magnetometry, on a single crystal (Kholid et al., Nature Communications, 2023).", "A real order can be non-collinear, or repeat over a longer distance than any of the few arrangements that are calculated.", "Measured: Curie-Weiss temperature -851 K (fit above 650 K).", "Measured: Néel temperature 246 K (perovskite, single crystal).", "Measured: Néel temperature 247 K (X-band AFMR)."], "ground_state": {"method": "r²SCAN+U", "program": "dft", "energy_above_hull_meV_per_atom": 0, "magnetic_order": "antiferromagnetic"}, "notes_on_the_results": {"notes": ["They are fitted to E = −Σ J e·e over pairs of unit vectors, so a positive J favours parallel spins. There are 4 couplings, out to 8.0 Å, which take in those of longer bonds. Of the couplings, 1 is too small to tell from none, and taken as none. The fit misses the energies by 0.02 meV per spin, where those energies span 72 meV per spin.", "All of one atom's couplings add up to: Ni +69.8 meV. In such a sum each counts as positive where it favours this order. In the model, parallel spins lie 72 meV per spin above this order, with the structure held.", "In the model this order is stable against every small turn, so no spiral, canting or other order lies lower.", "The remaining notes are on the crystal's structure and ground state.", "Learned potentials relaxed some other structures of this formula and put them higher, and DFT didn't calculate them, so one may still be lower."]}, "run_times": {"this_property": ["r²SCAN+U single point, 14 runs (spin-polarised): from 6 s (10 atoms, 4×4×4 k-mesh) to 15 s (20 atoms, 32 k-points) on 4 vCPUs (AMD EPYC), summing to 2.4 min.", "UppASD, classical Heisenberg Monte Carlo temperature scan with the model's ground state and spin waves (2 spins and 24 couplings per cell, supercells of some thousands of spins): 35 s on 16 vCPUs (AMD EPYC).", "Together these used 19 vCPU-minutes."]}}